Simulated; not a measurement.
{"formula": "SrCu2Si2", "space_group": "I4/mmm", "property": "phonon-limited electrical resistivity", "method": {"name": "Harmonic phonons and their coupling to the electrons by linear response in r²SCAN, without spin–orbit coupling, and then the Boltzmann equation, whose result our own script scales to the converged plasma energy", "program": "dft", "known_error": "In our tests it gave 0.35 to 1.6 times the measured resistivities of 37 compounds, and typically 0.85 times."}, "notes": ["The mesh of phonons stands for a supercell 12 Å wide. The electrons' smearing of 0.4 eV, with which the phonons were calculated, can hide a weak charge-density wave. For the sums over the Fermi surface, the phonons and their coupling were interpolated onto a much denser mesh.", "The resistivity that is given without an axis is the inverse of the conductivity's mean over directions, the mean free path is a mean too, and the plasma energy a root mean square.", "In our tests on 20 superconductors, λ in r²SCAN was typically 1.5 times the value inferred from experiment."], "caution": "Some of these results are doubtful; see the notes after them.", "structure": {"cell": {"a": 4.177, "c": 9.884}, "sites": [["Sr", "2a", 0, 0, 0], ["Cu", "4d", 0, 0.5, 0.25], ["Si", "4e", 0, 0, 0.3755]], "relaxed_in": "r²SCAN", "starting_structure": "a measured one from the Crystallography Open Database"}, "values": {"resistivity_300K_microohm_cm": 10, "resistivity_by_axis_300K_microohm_cm": {"a": 12, "c": 7.8}, "resistivity_rise_300K_percent_per_K": 0.38, "resistivity_77K_microohm_cm": 1.3, "resistivity_of_8nm_wire_along_best_of_three_axes_300K_microohm_cm": 18, "current_weighted_mean_free_path_300K_nm": 13, "drude_lifetime_300K_fs": 14, "electronic_thermal_conductivity_by_wiedemann_franz_300K_W_per_m_K": 73, "plasma_energy_eV": 5.8, "plasma_energy_by_axis_eV": {"a": 5.5, "c": 6.5}, "root_mean_square_fermi_speed_1e6_m_per_s": 0.85, "states_of_both_spins_at_fermi_level_per_eV_per_atom": 0.31, "electron_phonon_coupling_lambda": 0.3, "transport_electron_phonon_coupling": 0.31, "phonon_energy_below_which_half_of_the_transport_coupling_lies_meV": 18, "phonon_energy_below_which_half_of_the_resistivity_at_77K_lies_meV": 12}, "ground_state": {"method": "r²SCAN", "program": "dft", "energy_above_hull_meV_per_atom": 16, "magnetic_order": "none"}, "notes_on_the_results": {"notes": ["In μΩ cm, the resistivity is 1207 times the transport coupling, λ_tr, over the square of the plasma energy in eV, times 0.92 for how fully 300 K excites the phonons, and times 0.99 for the rest: the current favours the states that scatter least, and the bands change within kT of the Fermi level. The rise with temperature and the value at 77 K are by Ziman's formula, which at 77 K lay 10 to 80% above the full Boltzmann equation in our tests.", "The wire is a square one along c, the best of three directions at right angles, whose walls scatter every electron diffusely. Wires in other directions may differ: in our two tests on cubic metals, they gave up to 7% more in NiAl, and about twice as much in ReO₃.", "The mean free path isn't scaled to the converged plasma energy, and its convergence with the mesh for the Fermi surface wasn't checked. With an eighth of the points on the mesh for the Fermi surface, the resistivity comes out within 1%, and the wire's differs by under 1%. The full mesh's density of states is within 3% of the converged one. The phonons' own mesh wasn't refined. At q = (0.5, 0, 0.5) in the reciprocal axes of the cell that is given, where a distortion would double the primitive cell, the phonons are merely interpolated, so an instability there could be missed."]}, "run_times": {"this_property": ["r²SCAN single point, 2 runs (5 atoms): 6 s (128 k-points) and 12 s (1,125 k-points) on 4 vCPUs (Intel Xeon).", "r²SCAN relaxation (5 atoms, 512 k-points, 2 steps): 14 s on 4 vCPUs (Intel Xeon).", "r²SCAN DFPT electron–phonon coupling with its ground state, Boltzmann resistivity and Eliashberg equations (5 atoms, 432 k-points, 16-point q-mesh, 8,192-point fine k- and q-mesh): 85 min on 16 vCPUs (Intel Xeon).", "Together these used 23 vCPU-hours."]}}